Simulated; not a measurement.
{"series": "Guests put into the same voids of amorphous Ta₅₀C₂₅N₂₅, in which only the guest changes", "guest": "Au", "host": "amorphous Ta₅₀C₂₅N₂₅", "what": "One extra Au atom, put in turn into each cell's roomiest void and the roomiest that lies 4.5 Å or more from that, and the lowest way that was found out of the place in which it comes to rest. That can be the site of a host atom, which it has pushed away. These are single hops, often uphill or with neighbours moving too, and not a path across the film.", "method": "Plane-wave PAW DFT in our DFT code, in neutral cells at the host's own lattice, with a Gaussian smearing of 0.1 eV and no vibrational terms. r²SCAN relaxed the atoms to about 0.025 eV/Å, and ran climbing-image elastic bands to 0.06, at the one k-point (¼, ¼, ¼) and without the program's default test that a top has only one unstable direction. Its energies are single points with a search for lower electronic states, on a shifted 2×2×2 mesh, with a smooth cutoff centred on 510 eV, and are extrapolated to no smearing. PBEsol and RPBE have the same structures, scaled to the host's volume in that functional, with no relaxation or search of their own, so a very low barrier can come out negative. They start from r²SCAN's state, or for a foreign guest from V to Ni afresh, with a moment on it.", "search": "The learned potential PET-MAD-S 1.6 let the guest fall, up to six times, to any lower state that it found within 2 Å or behind a barrier under 0.3 eV. It then pulled it in up to 16 directions until it rested in a well 2 Å or more away, and relaxed up to six of those paths. r²SCAN ran up to four of the lowest. From r²SCAN's start, another learned potential then made bands to up to 32 points around the guest, and r²SCAN ran up to three of the lowest. Where r²SCAN met a lower start, both searches proposed again from there, for up to six rounds in all. r²SCAN's lowest band from the last start that moves the guest 1.8 Å or more is given, with any that ends in a well preferred.", "definitions": "The solution energy is the cell's with the guest, less the host's and that of an atom of the guest's element. Where the host relaxed to a lower state once the guest was taken out, that state is the reference (host_settled_by_eV). The barrier is the path's top over its start, and the top over the element is the sum of those two. Any settling of the glass along the path counts in its top and end. Where the guest's resting place includes the chief moves of a still lower state, which the same cell reached once a guest was taken out in another run, that one is the reference (host_settled_in_another_run_by_eV). An element's reference is its crystal, relaxed in each functional: face-centred cubic Au. A rate is (kT/h) exp(−barrier/kT), with that prefactor assumed, for a guest that is already at the start. It ignores the hop back, and so is no rate of diffusion. Neighbours lie within 0.45 Å of the sum of the two covalent radii. Charges and volumes are Bader's, and are null where the program warned of unstable basins at or beside the guest, and for Be, whose charges proved erratic. Moments are Hirshfeld's, and in a host that is otherwise no magnet a small one on the cell alone may be an artefact. atoms_near lists those within 3.6 Å of the guest, by their x, y and z from it in Å. band is at the one k-point, and gives each image's distance of the guest from its start in Å, and its energy in eV. Of the other bands, an unfinished one was usually stopped as too high, so its top is no saddle, and one to no well ends under 0.05 eV below its top. band's_warnings are the program's own codes. estimated_change_at_a_relaxed_volume_eV comes from the pressures and the bulk modulus, and isn't included in any value.", "lab_check": "This missed its check. It rests on three loose measurements of Cu's activation energy, with a mark of 25% on average. The last probably includes the energy of solution, and our mean top over the element is 58% under it. We found no value that we could use for amorphous Ta–N, Ta–Si–N, Ti–Si–N, W–N or a carbide. In 32 scored cases in metallic glasses the same barrier was on average 53% off, and too low in all. So these single hops' barriers and rates shouldn't be taken for those of long-range diffusion. No solution energy was checked.", "known_errors": "Sites differ, so in nitrides and carbides a case's mean solution energy has a standard error of about 0.24 eV (34% of its typical size), and its mean barrier one of 0.23 eV (18%). In other hosts those are 0.16 eV (26%) and 0.18 eV (16%). A missed path leaves a barrier too high, and a missed site leaves a solution energy too high and usually its barrier too low. A settling of the glass that no run exposed counts as binding, and leaves a solution energy too low. The later rounds of the search lowered the first round's top by over 0.1 eV in 161 of 791 voids. In 5% of hops the motion across the top is chiefly the host's, so the barrier of the guest's own step may differ. In 15 cases, a search twice as hard from another seed moved 90 solution energies by a mean of 0.24 eV (31% of their mean size): 22 down and 14 up by over 0.1 eV, and at worst by 2.0. It moved 88 barriers by a mean of 0.29 eV (22% of their mean size): 22 down and 24 up by over 0.1 eV, and at worst by 2.5. It moved those 15 cases' mean barriers by a mean of 0.16 eV (12% of their mean size). Going from the one k-point to the mesh moved 1309 barriers of voids and vacancies by a mean of 0.05 eV (5% of their mean size), and a 3×3×3 mesh then moved 16 voids' barriers by a mean of 0.02 eV (1% of their mean size). VASP's r²SCAN, on the same structures, differed from 23 barriers by a mean of 0.005 eV (0.5% of their mean size). The test of a top's order left 13 voids' barriers unchanged, 12 of them in metallic glasses. Three more, in trial cells of nitrides, gave no comparison, as the repeat found a lower start. No larger cell was tried.", "the_host": {"cells": "3 periodic cells with no surface, chosen from four or five for a low energy and no strong Bragg peak, though so small a cell can be partly ordered or demixed. Learned potentials quenched them from the melt (NEP89, under 1 GPa, at about 800 K/ps; PET-MAD-S 1.6 at about 400 K/ps), with springs to keep hot anions from pairing. The learned PET-MAD-S 1.6 annealed each briefly and kept whichever of 370 or more local disturbances, swaps of unlike atoms among them, lowered it, and r²SCAN relaxed it to about zero stress. Such a glass can still settle further, and a deposited film can be more porous, less pure or crystalline.", "atoms_in_a_cell": {"C": 28, "N": 28, "Ta": 56}, "in_r²SCAN_without_spin": {"density_g_cm3": 13.26, "one_cell's_rough_bulk_modulus_GPa": 240, "states_at_the_Fermi_level_per_eV_and_atom": 0.29, "mean_Bader_charges_e": {"C": -1.75, "N": -1.7, "Ta": 1.73}}}, "over_the_voids": {"solution_energy_eV": {"count": 6, "r²SCAN's_range": [0.71], "r²SCAN's_standard_error": 0.24, "methods'_agreement_beyond_0.05_eV": {"on_each_member's_sign": {"agree": 5, "disagree": 0, "too_close_to_tell": 1}, "on_each_pair's_order": {"agree": 14, "disagree": 1}}}, "barrier_eV": {"count": 6, "r²SCAN's_standard_error": 0.33, "methods'_agreement_beyond_0.05_eV": {"on_each_member's_sign": {"agree": 6, "disagree": 0}, "on_each_pair's_order": {"agree": 12, "disagree": 1, "too_close_to_tell": 2}}}, "top_over_the_element_eV": {"count": 6, "r²SCAN's_standard_error": 0.15, "methods'_agreement_beyond_0.05_eV": {"on_each_member's_sign": {"agree": 6, "disagree": 0}, "on_each_pair's_order": {"agree": 11, "disagree": 3, "too_close_to_tell": 1}}}}, "voids": [{"cell": 1, "solution_energy_eV": {"PBEsol": 1.41, "RPBE": 1.72}, "barrier_eV": {"PBEsol": 1.32, "RPBE": 1.29}, "top_over_the_element_eV": {"PBEsol": 2.73, "RPBE": 3.02}, "end_over_start_eV": {"PBEsol": 1.08, "RPBE": 1.15}, "log10_of_the_hop's_rate_per_s": {"100 °C": {"r²SCAN": -7.2, "PBEsol": -5.0, "RPBE": -4.5, "spread": 2.7}, "400 °C": {"r²SCAN": 2.0, "PBEsol": 3.3, "RPBE": 3.5, "spread": 1.5}}, "in_r²SCAN": {"start's_distance_from_the_void_Å": 0.6, "at_the_start": {"neighbours": {"C": {"count": 1, "shortest_Å": 2.12, "mean_Å": 2.12}, "Ta": {"count": 8, "shortest_Å": 2.62, "mean_Å": 2.91}}, "charge_e": -0.68, "volume_Å³": 18.9, "moment_μB": 0.0}, "host_atoms_displaced_over_1_Å_at_the_start": {}, "rise_in_the_cell's_pressure_on_insertion_GPa": 1.91, "estimated_change_at_a_relaxed_volume_eV": {"solution_energy": -0.07, "barrier": -0.1}, "at_the_top": {"neighbours": {"C": {"count": 2, "shortest_Å": 2.13, "mean_Å": 2.14}, "Ta": {"count": 6, "shortest_Å": 2.69, "mean_Å": 2.9}}, "charge_e": -0.45, "volume_Å³": 20.7, "moment_μB": 0.0}, "moving_most_across_the_top": "the guest", "at_the_end": {"neighbours": {"C": {"count": 1, "shortest_Å": 2.27, "mean_Å": 2.27}, "Ta": {"count": 7, "shortest_Å": 2.65, "mean_Å": 2.85}}, "charge_e": -0.88, "volume_Å³": 21.1, "moment_μB": 0.0}, "jump_Å": 3.56, "neighbours_left_behind": 7, "other_atoms_that_moved_over_1_Å": ["C 1.5", "Ta 1.3"], "band": [[0.0, 0.0], [0.5, 0.19], [1.4, 0.71], [1.7, 0.92], [2.5, 1.57], [3.4, 1.28], [3.6, 1.18]], "other_bands'_tops_eV": ["2.61", "3.03 (unfinished)", "3.45 (unfinished)"], "moved_with_spin": false, "rise_in_the_cell's_pressure_from_start_to_top_GPa": 1.08}}, {"cell": 1, "doubts": ["Some of these results are doubtful; see the notes after them."], "solution_energy_eV": {"r²SCAN": 0.71, "PBEsol": 0.03, "RPBE": 0.52}, "barrier_eV": {"PBEsol": 3.59, "RPBE": 3.12}, "top_over_the_element_eV": {"PBEsol": 3.62, "RPBE": 3.64}, "end_over_start_eV": {"r²SCAN": 2.45, "PBEsol": 2.48, "RPBE": 2.29}, "log10_of_the_hop's_rate_per_s": {"100 °C": {"r²SCAN": -34.4, "PBEsol": -35.6, "RPBE": -29.2, "spread": 6.4}, "400 °C": {"r²SCAN": -13.0, "PBEsol": -13.8, "RPBE": -10.2, "spread": 3.6}}, "host_settled_in_another_run_by_eV": {"r²SCAN": 0.26}, "in_r²SCAN": {"start's_distance_from_the_void_Å": 2.3, "at_the_start": {"neighbours": {"Ta": {"count": 7, "shortest_Å": 2.63, "mean_Å": 2.81}}, "charge_e": -1.08, "volume_Å³": 22.0, "moment_μB": 0.0}, "host_atoms_displaced_over_1_Å_at_the_start": {"C": 2, "N": 1, "Ta": 4}, "rise_in_the_cell's_pressure_on_insertion_GPa": 2.89, "estimated_change_at_a_relaxed_volume_eV": {"solution_energy": -0.02, "barrier": -0.25}, "at_the_top": {"neighbours": {"C": {"count": 1, "shortest_Å": 2.23, "mean_Å": 2.23}, "Ta": {"count": 6, "shortest_Å": 2.66, "mean_Å": 2.83}}, "charge_e": -1.07, "volume_Å³": 23.3, "moment_μB": 0.0}, "moving_most_across_the_top": "C, 3.2 Å from the guest", "at_the_end": {"neighbours": {"C": {"count": 1, "shortest_Å": 2.33, "mean_Å": 2.33}, "Ta": {"count": 6, "shortest_Å": 2.61, "mean_Å": 2.78}}, "charge_e": -1.11, "volume_Å³": 23.0, "moment_μB": 0.0}, "jump_Å": 2.07, "neighbours_left_behind": 3, "other_atoms_that_moved_over_1_Å": ["C 2.7", "C 2.0", "Ta 1.6", "C 1.2", "Ta 1.0"], "band": [[0.0, 0.0], [0.5, 0.8], [1.0, 1.87], [1.1, 2.21], [1.4, 1.99], [1.7, 2.74], [1.8, 3.59], [1.9, 2.93], [1.9, 2.16], [1.9, 2.37], [2.1, 2.39]], "band's_warnings": ["neb_end_point"], "other_bands'_tops_eV": ["4.22", "4.29", "4.49 (unfinished)", "4.50 (unfinished)"], "moved_with_spin": false, "rise_in_the_cell's_pressure_from_start_to_top_GPa": 2.47}, "notes_on_the_results": {"doubts": ["The motion across the top is chiefly that of other atoms, so the barrier of the hopping atom's own step may differ."]}}, {"cell": 2, "solution_energy_eV": {"r²SCAN": 2.13, "PBEsol": 2.06, "RPBE": 2.08}, "barrier_eV": {"PBEsol": 1.18, "RPBE": 1.26}, "top_over_the_element_eV": {"r²SCAN": 3.61, "PBEsol": 3.24, "RPBE": 3.35}, "end_over_start_eV": {"r²SCAN": -0.08, "PBEsol": 0.12, "RPBE": -0.37}, "log10_of_the_hop's_rate_per_s": {"100 °C": {"r²SCAN": -7.1, "PBEsol": -3.1, "RPBE": -4.2, "spread": 4.0}, "400 °C": {"r²SCAN": 2.1, "PBEsol": 4.3, "RPBE": 3.7, "spread": 2.2}}, "in_r²SCAN": {"start's_distance_from_the_void_Å": 1.6, "at_the_start": {"neighbours": {"C": {"count": 1, "shortest_Å": 2.33, "mean_Å": 2.33}, "Ta": {"count": 8, "shortest_Å": 2.64, "mean_Å": 2.87}}, "charge_e": -1.16, "volume_Å³": 20.7, "moment_μB": 0.0}, "host_atoms_displaced_over_1_Å_at_the_start": {"C": 2}, "rise_in_the_cell's_pressure_on_insertion_GPa": 3.3, "estimated_change_at_a_relaxed_volume_eV": {"solution_energy": -0.07, "barrier": 0.06}, "at_the_top": {"neighbours": {"C": {"count": 1, "shortest_Å": 2.29, "mean_Å": 2.29}, "N": {"count": 1, "shortest_Å": 2.29, "mean_Å": 2.29}, "Ta": {"count": 10, "shortest_Å": 2.66, "mean_Å": 3.03}}, "charge_e": -0.88, "volume_Å³": 20.5, "moment_μB": 0.0}, "moving_most_across_the_top": "N, 2.3 Å from the guest", "at_the_end": {"neighbours": {"C": {"count": 1, "shortest_Å": 2.39, "mean_Å": 2.39}, "Ta": {"count": 7, "shortest_Å": 2.71, "mean_Å": 3.0}}, "charge_e": -0.97, "volume_Å³": 24.4, "moment_μB": 0.0}, "jump_Å": 2.4, "neighbours_left_behind": 7, "other_atoms_that_moved_over_1_Å": ["N 3.2", "N 1.5", "Ta 1.4", "C 1.3", "N 1.2", "Ta 1.2", "C 1.1"], "band": [[0.0, 0.0], [0.3, 0.21], [0.8, 1.61], [1.2, 0.35], [0.9, 0.83], [1.1, 0.41], [1.4, 1.31], [1.9, -0.02], [2.0, 0.02], [2.1, 0.74], [2.4, 0.06]], "band's_warnings": ["neb_end_point"], "other_bands'_tops_eV": ["2.12", "2.13", "2.25", "3.90 (unfinished)"], "moved_with_spin": false, "rise_in_the_cell's_pressure_from_start_to_top_GPa": -0.87}}, {"cell": 2, "solution_energy_eV": {"PBEsol": 1.35, "RPBE": 1.58}, "end_over_start_eV": {"PBEsol": 2.4, "RPBE": 2.12}, "log10_of_the_hop's_rate_per_s": {"100 °C": {"r²SCAN": -21.6, "PBEsol": -22.1, "RPBE": -18.2, "spread": 3.9}, "400 °C": {"r²SCAN": -6.0, "PBEsol": -6.3, "RPBE": -4.1, "spread": 2.2}}, "in_r²SCAN": {"start's_distance_from_the_void_Å": 0.3, "at_the_start": {"neighbours": {"C": {"count": 1, "shortest_Å": 2.46, "mean_Å": 2.46}, "N": {"count": 1, "shortest_Å": 2.51, "mean_Å": 2.51}, "Ta": {"count": 8, "shortest_Å": 2.56, "mean_Å": 2.84}}, "charge_e": -0.94, "volume_Å³": 19.1, "moment_μB": 0.0}, "host_atoms_displaced_over_1_Å_at_the_start": {}, "rise_in_the_cell's_pressure_on_insertion_GPa": 2.4, "estimated_change_at_a_relaxed_volume_eV": {"solution_energy": -0.01, "barrier": -0.09}, "at_the_top": {"neighbours": {"C": {"count": 1, "shortest_Å": 2.21, "mean_Å": 2.21}, "N": {"count": 1, "shortest_Å": 2.13, "mean_Å": 2.13}, "Ta": {"count": 7, "shortest_Å": 2.69, "mean_Å": 2.86}}, "charge_e": -0.57, "volume_Å³": 19.2, "moment_μB": 0.0}, "moving_most_across_the_top": "N, 2.9 Å from the guest", "at_the_end": {"neighbours": {"C": {"count": 1, "shortest_Å": 2.23, "mean_Å": 2.23}, "N": {"count": 1, "shortest_Å": 2.15, "mean_Å": 2.15}, "Ta": {"count": 7, "shortest_Å": 2.71, "mean_Å": 2.84}}, "charge_e": -0.68, "volume_Å³": 19.4, "moment_μB": 0.0}, "jump_Å": 2.18, "neighbours_left_behind": 6, "other_atoms_that_moved_over_1_Å": ["N 1.4", "Ta 1.4"], "band": [[0.0, 0.0], [0.1, 0.06], [0.4, 0.74], [0.7, 1.46], [1.2, 2.01], [1.7, 2.03], [2.0, 1.97], [2.1, 2.19], [2.2, 2.55], [2.2, 2.31]], "other_bands'_tops_eV": ["4.61 (unfinished)", "4.97 (unfinished)", "6.00 (unfinished)"], "moved_with_spin": false, "rise_in_the_cell's_pressure_from_start_to_top_GPa": 1.24}}, {"cell": 3, "solution_energy_eV": {"r²SCAN": 1.29, "PBEsol": 0.92, "RPBE": 1.36}, "barrier_eV": {"r²SCAN": 2.2, "RPBE": 2.03}, "top_over_the_element_eV": {"r²SCAN": 3.49, "PBEsol": 3.03, "RPBE": 3.39}, "end_over_start_eV": {"r²SCAN": 1.24, "PBEsol": 1.08, "RPBE": 1.09}, "log10_of_the_hop's_rate_per_s": {"100 °C": {"r²SCAN": -16.8, "PBEsol": -15.7, "RPBE": -14.5, "spread": 2.3}, "400 °C": {"r²SCAN": -3.3, "PBEsol": -2.7, "RPBE": -2.1, "spread": 1.2}}, "host_settled_in_another_run_by_eV": {"r²SCAN": 0.38}, "in_r²SCAN": {"start's_distance_from_the_void_Å": 1.1, "at_the_start": {"neighbours": {"N": {"count": 1, "shortest_Å": 2.3, "mean_Å": 2.3}, "Ta": {"count": 8, "shortest_Å": 2.65, "mean_Å": 2.94}}, "charge_e": -0.73, "volume_Å³": 20.1, "moment_μB": 0.0}, "host_atoms_displaced_over_1_Å_at_the_start": {"N": 2, "Ta": 1}, "rise_in_the_cell's_pressure_on_insertion_GPa": 1.52, "estimated_change_at_a_relaxed_volume_eV": {"solution_energy": -0.03, "barrier": -0.1}, "at_the_top": {"neighbours": {"C": {"count": 2, "shortest_Å": 2.03, "mean_Å": 2.18}, "Ta": {"count": 6, "shortest_Å": 2.48, "mean_Å": 2.89}}, "charge_e": -0.63, "volume_Å³": 20.6, "moment_μB": 0.0, "atoms_near": "C 1.00 -1.69 0.53; C -0.35 1.99 -1.14; Ta -1.19 1.98 0.90; Ta -1.14 0.30 -2.39; Ta 1.05 -0.51 2.42; Ta 1.47 -1.56 -1.67; N -1.82 -1.41 -1.65; C 1.20 0.17 -2.93; N 3.13 -0.20 -0.78; C 0.30 1.83 2.83; Ta -2.29 -2.49 -0.06; Ta 2.02 2.14 1.74"}, "moving_most_across_the_top": "the guest", "at_the_end": {"neighbours": {"C": {"count": 1, "shortest_Å": 2.04, "mean_Å": 2.04}, "N": {"count": 1, "shortest_Å": 2.51, "mean_Å": 2.51}, "Ta": {"count": 8, "shortest_Å": 2.55, "mean_Å": 2.91}}, "charge_e": -0.91, "volume_Å³": 20.8, "moment_μB": 0.0}, "jump_Å": 3.17, "neighbours_left_behind": 6, "other_atoms_that_moved_over_1_Å": ["Ta 1.5", "N 1.0"], "band": [[0.0, 0.0], [0.7, 0.59], [1.1, 0.09], [1.1, 0.4], [1.1, 1.05], [1.1, 0.58], [1.3, 1.51], [2.3, 2.3], [3.3, 1.03], [3.2, 1.32], [3.2, 1.4]], "band's_warnings": ["neb_end_point"], "other_bands'_tops_eV": ["2.32", "2.94", "3.17", "5.19 (unfinished)"], "moved_with_spin": false, "rise_in_the_cell's_pressure_from_start_to_top_GPa": 1.36}}, {"cell": 3, "solution_energy_eV": {"PBEsol": 1.91, "RPBE": 2.28}, "barrier_eV": {"PBEsol": 1.25, "RPBE": 1.41}, "top_over_the_element_eV": {"PBEsol": 3.15, "RPBE": 3.69}, "end_over_start_eV": {"PBEsol": -1.13, "RPBE": -1.14}, "log10_of_the_hop's_rate_per_s": {"100 °C": {"r²SCAN": -7.6, "PBEsol": -4.0, "RPBE": -6.2, "spread": 3.6}, "400 °C": {"r²SCAN": 1.8, "PBEsol": 3.8, "RPBE": 2.6, "spread": 2.0}}, "in_r²SCAN": {"start's_distance_from_the_void_Å": 0.1, "at_the_start": {"neighbours": {"N": {"count": 1, "shortest_Å": 2.25, "mean_Å": 2.25}, "Ta": {"count": 8, "shortest_Å": 2.59, "mean_Å": 2.85}}, "charge_e": -0.52, "volume_Å³": 16.9, "moment_μB": 0.0}, "host_atoms_displaced_over_1_Å_at_the_start": {}, "rise_in_the_cell's_pressure_on_insertion_GPa": 1.96, "estimated_change_at_a_relaxed_volume_eV": {"solution_energy": -0.08, "barrier": 0.07}, "at_the_top": {"neighbours": {"C": {"count": 2, "shortest_Å": 2.14, "mean_Å": 2.21}, "N": {"count": 1, "shortest_Å": 2.3, "mean_Å": 2.3}, "Ta": {"count": 8, "shortest_Å": 2.61, "mean_Å": 3.03}}, "charge_e": -0.26, "volume_Å³": 18.6, "moment_μB": 0.0}, "moving_most_across_the_top": "Ta, 2.7 Å from the guest", "at_the_end": {"neighbours": {"C": {"count": 1, "shortest_Å": 2.11, "mean_Å": 2.11}, "N": {"count": 1, "shortest_Å": 2.25, "mean_Å": 2.25}, "Ta": {"count": 8, "shortest_Å": 2.73, "mean_Å": 3.11}}, "charge_e": -0.56, "volume_Å³": 22.3, "moment_μB": 0.0}, "jump_Å": 2.51, "neighbours_left_behind": 6, "other_atoms_that_moved_over_1_Å": ["Ta 3.0", "N 1.7", "N 1.1"], "band": [[0.0, 0.0], [0.1, 0.92], [0.2, 0.51], [0.2, 0.68], [0.3, 0.6], [0.8, 0.97], [1.4, 1.57], [1.8, 0.73], [2.0, 0.01], [2.2, -0.88], [2.5, -1.01]], "other_bands'_tops_eV": ["1.58", "1.73 (unfinished)", "2.06 (unfinished)", "2.40 (unfinished)"], "moved_with_spin": false, "rise_in_the_cell's_pressure_from_start_to_top_GPa": -1.28}}], "run_times": ["a search for paths on the learned potential PET-MAD-S 1.6 (113 atoms): 6,068 s on 16 vCPUs (AMD EPYC).", "r²SCAN relaxations and elastic bands in our DFT code, for a guest in a void, 16 runs (113 atoms): 38 to 184 s each on one H100.", "searches for saddles and their ends with a learned potential, and not DFT, 8 runs (113 atoms): 41 to 130 s each on one shared H100.", "searches for lower electronic states, and single points in r²SCAN, PBEsol and RPBE, in our DFT code, 7 runs (112 to 113 atoms): 44 to 145 s each on one H100.", "a search for paths on the learned potential PET-MAD-S 1.6, 2 runs (113 atoms): 2,891 to 3,209 s each on 4 vCPUs (AMD EPYC).", "r²SCAN relaxation of an element's crystal in our DFT code (1 atoms): 7 s on 8 vCPUs (AMD EPYC).", "PBEsol relaxation of an element's crystal in our DFT code (1 atoms): 7 s on 8 vCPUs (AMD EPYC).", "RPBE relaxation of an element's crystal in our DFT code (1 atoms): 7 s on 8 vCPUs (AMD EPYC).", "searches for lower electronic states, and single points in r²SCAN, PBEsol and RPBE, in our DFT code, 2 runs (112 atoms): 37 to 47 s each on one H200."]}